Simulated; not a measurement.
{"film": "amorphous Ga–Zn oxide (Ga:Zn = 1:1)", "defect": "an oxygen vacancy", "method": "Plane-wave PAW DFT in VASP 6.6.1, with the potentials In_d, Ga_d_GW, Zn, O and H, at 450 eV, in a periodic amorphous cell of about 72 metal atoms, made self-consistent at the one k-point (¼, ¼, ¼). Each run begins with a rough one in PBEsol, which in a charged cell gives a BRMIX warning, as it starts from neutral atoms. Every run is a single point at a structure that r²SCAN relaxed in our DFT code, in a cell that a learned potential had quenched. A defect's structure is a minimum from a search about one site. It needn't be the lowest there, nor its charge the stable one. The cell has one defect for about 100 O, and a uniform background cancels any charge. Its O are matched to the perfect film's by the least movement, which also names any vacant site, and a distance from the defect is from the nearest of that site and its H. r²SCAN and LAK are meta-GGAs, and HSE06 is a screened hybrid. A hyperfine coupling, as ESR or ENDOR sees it, is between the cell's one unpaired electron and a nucleus, with the atoms at rest, scalar relativity and no spin–orbit coupling. It has an isotropic (Fermi contact) part and a dipolar one, and its principal values include both. The core's polarisation is included for O, and left out for the metals. The nuclear g-factors are 5.586 for ¹H, −0.758 for ¹⁷O, 1.231 for ¹¹⁵In, 1.344 for ⁶⁹Ga and 0.350 for ⁶⁷Zn, from PySCF's table. An atom's spin is that within its own sphere, so the atoms' spins add up to less than one, and H's small sphere holds only about 37% of a neutral H atom's. The spread is the share of the atoms over which the spin lies, by the participation ratio of their spins' sizes. The pattern's standard deviation is that in field of all the ESR lines together, resolved splittings included, from the couplings of all the cell's In, Ga and H, taken as those isotopes, over all directions, at a g of 2 and in a much greater field. It isn't one line's width, and where one nucleus gives most of it, ESR may see separate lines. In, Ga and Zn count as bonded to O within 2.65, 2.35 and 2.5 Å, and to H within 2.45, 2.2 and 2.25, and H to O within 1.3.", "film's_making": "The film is modelled by 8 cubic, periodic and stoichiometric cells of 162 atoms, with no surface and no hydrogen of their own. A learned potential cooled each from a melt, at 10 K/ps from 1,900 to 700 K, at no pressure. r²SCAN relaxed the cells to zero pressure, though a cube keeps a shear stress of about 1 GPa, and aged them: it put a vacancy (neutral, and +2) or a proton at each O, or a hydride beside each metal atom, relaxed, undid that and relaxed again, and kept any form that was over 0.04 eV lower with no O–O or metal–metal bond. A wider search can still find lower ones. A sputtered or ALD film isn't made so, and its structure may differ.", "known_errors": "Such a form is almost never the stable one, and many sites have none. Of about 2,100, 99% lay over the mean of the two neighbouring charges in HSE06, and a neutral H atom by 1.7 to 3.2 eV. In eight small radicals in r²SCAN, each element's largest principal values were on average within 3% of those of PySCF with all electrons. In another, whose spin lies in a p orbital of O, r²SCAN's isotropic part there was 50% too large, and HSE06's 4%. At a Zn with spin in its d shell, the core's term that is left out can exceed the isotropic coupling. In six defects' cells in r²SCAN, four k-points moved the largest isotropic coupling by at most 3%, though in three the gap closed, so a larger cell, which wasn't tried, might not hold the electron so. LAK's and HSE06's values are at r²SCAN's structure, and would differ at their own. No second code has repeated a film.", "lab_check": "Against the largest principal values at ten nuclei, of interstitial Zn in ZnSe, H in CaF₂, muonium in MgO and the radicals ZnH, GaO and InO, HSE06's median miss was 5%, with eight within 30%, which passes our bars of 15% and three quarters. r²SCAN's was 5%, and LAK's 6%. But the only Ga and In among them, in GaO and InO, were 46 and 68% too small in HSE06, 30 and 44% in r²SCAN, and 10 and 12% in LAK. We found no measured coupling of a vacancy, or in a film.", "series": "Hyperfine couplings: oxygen vacancies in amorphous Ga–Zn oxide (Ga:Zn = 1:1)", "cell": {"name": "cell 7, site 116", "atoms_with_no_defect": "Ga36 Zn36 O90", "side_Å": 12.69, "film's_density_g/cm³": 5.17}, "charge": "+1", "metals_about_the_vacant_site_in_the_perfect_film": "Ga2Zn", "atoms_within_4_Å_of_the_defect_or_described_below,_by_their_numbers_in_this_cell,_xyz_in_Å": "the vacant site: 0.00 0.00 0.00; Ga 8: 0.86 0.00 1.60; Ga 9: -1.35 1.30 -0.29; Zn 60: 0.25 -1.61 -2.05; O 138: -1.44 1.41 -2.11; O 122: -0.48 0.87 2.75; O 102: 1.04 -0.02 -2.74; O 156: 0.41 -1.52 2.59; O 126: -2.99 0.62 0.22; O 97: -1.08 2.80 0.73; O 125: -1.59 -2.14 -1.74; O 74: 2.09 1.30 2.05; O 76: 2.75 -1.16 1.25; O 90: 1.82 -2.49 -1.33; Ga 12: 0.05 1.45 -3.21; O 154: -0.11 -3.75 0.15; Ga 35: -1.88 -3.28 -0.23; Ga 21: -1.09 2.60 2.57; Zn 46: -3.41 -0.76 1.62; Ga 24: 3.18 -2.34 -0.10; Ga 18: -0.90 -0.60 3.81", "about_this_form": ["A wider search in r²SCAN has since found a lower form at this site and charge."], "electrons": "one more than O²⁻, OH⁻, H⁻ and H₂ need", "spin's_spread": {"r²SCAN": 0.048, "LAK": 0.052, "HSE06": 0.043}, "atom_with_the_most_spin_in_its_sphere": {"r²SCAN": "Ga 8", "LAK": "Ga 8", "HSE06": "Ga 8"}, "nuclei,_which_are_any_H_and_the_atoms_with_the_most_spin_or_contact_density": [{"nucleus": "⁶⁹Ga of atom 8", "neighbours": "O at 1.85, 1.87, 1.96 and 2.24 Å; nearest metal Ga at 2.89 Å", "from_the_defect_Å": 1.81, "in_the_perfect_film": "O at 1.83, 1.86, 1.89, 1.99 and 2.22 Å; nearest metal Ga at 2.87 Å", "moved_from_there_Å": 0.07, "spin_in_s,_p_and_d": {"r²SCAN": "0.066 0.082 0.008", "LAK": "0.064 0.077 0.007", "HSE06": "0.066 0.084 0.009"}, "isotropic_coupling_MHz": {"r²SCAN": 1254, "LAK": 1235, "HSE06": 1241}, "principal_values_MHz": {"r²SCAN": [1199, 1201, 1363], "LAK": [1178, 1180, 1348], "HSE06": [1185, 1186, 1352]}}, {"nucleus": "⁶⁹Ga of atom 9", "neighbours": "O at 1.82, 1.83 and 1.85 Å; nearest metal Zn at 3.14 Å", "from_the_defect_Å": 1.9, "in_the_perfect_film": "O at 1.84, 1.84, 1.86 and 1.87 Å; nearest metal Zn at 3.13 Å", "moved_from_there_Å": 0.08, "spin_in_s,_p_and_d": {"r²SCAN": "0.035 0.059 0.011", "LAK": "0.034 0.055 0.010", "HSE06": "0.036 0.062 0.012"}, "isotropic_coupling_MHz": {"r²SCAN": 662, "LAK": 645, "HSE06": 661}, "principal_values_MHz": {"r²SCAN": [618, 621, 747], "LAK": [599, 602, 735], "HSE06": [616, 619, 749]}}, {"nucleus": "¹⁷O of atom 122", "neighbours_(and_how_many_O_each_metal_has)": "Ga at 1.85 Å (4 O), Ga at 1.86 Å (5 O), Ga at 1.96 Å (4 O)", "from_the_defect_Å": 2.92, "in_the_perfect_film": "Ga at 1.84 Å (4 O), Ga at 1.85 Å (4 O), Ga at 1.99 Å (5 O)", "moved_from_there_Å": 0.1, "spin_in_s,_p_and_d": {"r²SCAN": "0.004 0.050 0.000", "LAK": "0.004 0.050 0.000", "HSE06": "0.004 0.048 0.000"}, "isotropic_coupling_MHz": {"r²SCAN": -32.3, "LAK": -34.6, "HSE06": -32.4}, "principal_values_MHz": {"r²SCAN": [-22.1, -22.1, -52.7], "LAK": [-24.8, -25.0, -54.1], "HSE06": [-22.3, -22.4, -52.4]}}, {"nucleus": "¹⁷O of atom 97", "neighbours_(and_how_many_O_each_metal_has)": "Ga at 1.83 Å (3 O), Ga at 1.84 Å (4 O), Zn at 2.00 Å (4 O)", "from_the_defect_Å": 3.09, "in_the_perfect_film": "Ga at 1.84 Å (4 O), Ga at 1.86 Å (4 O), Zn at 1.98 Å (4 O)", "moved_from_there_Å": 0.09, "spin_in_s,_p_and_d": {"r²SCAN": "0.003 0.042 0.000", "LAK": "0.003 0.044 0.000", "HSE06": "0.003 0.039 0.000"}, "isotropic_coupling_MHz": {"r²SCAN": -27.2, "LAK": -29.4, "HSE06": -26.9}, "principal_values_MHz": {"r²SCAN": [-18.4, -18.7, -44.6], "LAK": [-20.7, -20.9, -46.8], "HSE06": [-18.4, -18.8, -43.3]}}, {"nucleus": "⁶⁷Zn of atom 60", "neighbours": "O at 1.90, 1.93 and 1.94 Å; nearest metal Ga at 2.82 Å", "from_the_defect_Å": 2.62, "in_the_perfect_film": "O at 1.95, 1.97, 1.98 and 2.03 Å; nearest metal Ga at 2.96 Å", "moved_from_there_Å": 0.66, "spin_in_s,_p_and_d": {"r²SCAN": "-0.001 0.000 0.003", "LAK": "-0.001 0.000 0.003", "HSE06": "0.000 0.000 0.002"}, "isotropic_coupling_MHz": {"r²SCAN": -2.9, "LAK": -3.8, "HSE06": -2.1}, "principal_values_MHz": {"r²SCAN": [-2.0, -3.1, -3.5], "LAK": [-2.8, -4.0, -4.5], "HSE06": [-1.3, -2.4, -2.7]}}, {"nucleus": "⁶⁹Ga of atom 21", "neighbours": "O at 1.81, 1.84, 1.84 and 1.85 Å; nearest metal Ga at 2.97 Å", "from_the_defect_Å": 3.82, "in_the_perfect_film": "O at 1.81, 1.84, 1.84 and 1.85 Å; nearest metal Ga at 2.95 Å", "moved_from_there_Å": 0.06, "spin_in_s,_p_and_d": {"r²SCAN": "-0.001 -0.002 0.002", "LAK": "-0.001 -0.002 0.002", "HSE06": "-0.001 -0.002 0.002"}, "isotropic_coupling_MHz": {"r²SCAN": -16.0, "LAK": -19.2, "HSE06": -12.9}, "principal_values_MHz": {"r²SCAN": [-15.4, -16.0, -16.6], "LAK": [-18.6, -19.2, -19.7], "HSE06": [-12.4, -12.8, -13.5]}}], "ESR_pattern's_standard_deviation_mT": {"whole": {"r²SCAN": 56.8, "LAK": 55.8, "HSE06": 56.3}, "without_the_nucleus_that_adds_most": {"r²SCAN": 26.6, "LAK": 25.9, "HSE06": 26.5}}, "run_times": ["r²SCAN single point with spin, and hyperfine couplings, in VASP (161 atoms): 1,199 s on 16 vCPUs (AMD EPYC).", "LAK single point with spin, and hyperfine couplings, in VASP (161 atoms): 2,207 s on 16 vCPUs (AMD EPYC).", "HSE06 single point with spin, and hyperfine couplings, in VASP (161 atoms): 4,928 s on 32 vCPUs (Intel Xeon)."]}